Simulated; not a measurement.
{"formula": "Tl2HgF4", "space_group": "Cmmm", "property": "orbital make-up of the electronic states", "method": {"name": "r²SCAN, with Löwdin's projections of the states", "program": "our DFT code", "known_error": "In our tests on 61 crystals, our DFT code and VASP agreed within 0.05 eV on a centre and 1 point on a share nine times in ten, but another choice of orbitals often changes a share by 10 to 60% of itself, and typically moves a centre by 0.1 eV, or by 0.3 for an early metal's d and 0.7 for a metal's p."}, "notes": ["Our DFT code projects the states on free atoms' orbitals, made orthogonal by Löwdin's method, and our own script averages over energy, so counts and shares are approximate.", "A shell's centre is the mean energy of the middle 80% of its filled states, over all its element's atoms, and its marks are the means around their 10% and 90% points. Its count includes its share of the bonds, so a formally empty shell has one too.", "What a shell has below the lowest energy that is counted, as in the 2s bands of N, O and F, is left out, so its count can be short.", "Energies are from the valence-band top, and states are counted down to −12 eV, or −17 for Tl 6s and Hg 5d. A shell may have gaps between its marks, so its centre is a mean and needn't be a level. Weight in a distant band can pull a mark far out, and the centre too.", "The shares of the highest filled and the lowest empty state are means over any states that are degenerate with them. Those within 0.3 eV can differ, since a flatter band nearby can outweigh that state.", "These states are calculated without spin–orbit coupling, which would split Hg 5d and Tl 6p.", "The remaining notes are on the crystal's structure and ground state.", "Without spin–orbit coupling, the gap in r²SCAN of a halide of Tl or Pb is typically about 10% too narrow."], "caution": "Some of these results are doubtful; see the notes after them.", "values": {"filled_shells": {"Tl 6s": {"electrons_per_atom": 1.8, "centre_eV": -2.74, "lower_mark_eV": -5.2, "upper_mark_eV": -0.6}, "Tl 6p": {"electrons_per_atom": 0.5, "centre_eV": -3.27, "lower_mark_eV": -5.2, "upper_mark_eV": -1.2}, "Hg 5d": {"electrons_per_atom": 9.9, "centre_eV": -4.84, "lower_mark_eV": -5.8, "upper_mark_eV": -2.0}, "F 2p": {"electrons_per_atom": 5.6, "centre_eV": -3.07, "lower_mark_eV": -5.2, "upper_mark_eV": -1.2}}, "shares_within_0.3_eV_of_the_valence_band_top_percent": {"Tl 6s": 49, "F 2p": 47, "Tl 6p": 2, "Hg 5d": 1, "the rest": 1}, "shares_within_0.3_eV_of_the_conduction_band_bottom_percent": {"Tl 6p": 29, "F 2p": 24, "Tl 6s": 1, "Hg 5d": 1, "the rest": 44}, "shares_of_the_highest_filled_state_percent": {"Tl 6s": 51, "F 2p": 47, "Hg 5d": 1, "the rest": 1}, "shares_of_the_lowest_empty_state_percent": {"Tl 6p": 33, "F 2p": 23, "Hg 5d": 1, "the rest": 42}}, "structure": {"cell": {"a": 8.158, "b": 10.66, "c": 3.718}, "sites": [["Tl", "4e", 0.25, 0.25, 0], ["Hg", "2c", 0.5, 0, 0.5], ["F", "4g", 0.32, 0, 0], ["F", "4j", 0, 0.2886, 0.5]], "relaxed_in": "r²SCAN", "starting_structure": "a calculated one, made by putting other elements into a structure from the Materials Project or the Crystallography Open Database and relaxing it with the learned potential PET-OMat"}, "ground_state": {"method": "r²SCAN", "program": "our DFT code", "energy_above_hull_meV_per_atom": 76, "magnetic_order": "none"}, "notes_on_the_results": {"notes": ["The rest of the states lies in shells that aren't named, such as most elements' outer s, or in no orbital, as between the atoms. At the conduction-band bottom it is so large that the named shells are a poor description. Most metals' empty p shells aren't projected on, so their neighbours' counts and shares take in part of that weight."]}, "run_times": {"this_property": ["Our DFT code, r²SCAN single point with density of states (7 atoms, 112 k-points, 1,215-point k-mesh for the density of states): 8 s on 16 vCPUs (Intel Xeon)."]}}